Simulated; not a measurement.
{"formula": "WPt12In3", "space_group": "P4/mmm", "property": "orbital make-up of the electronic states", "method": {"name": "r²SCAN, with Löwdin's projections of the states", "program": "our DFT code", "known_error": "In our tests on 61 crystals, our DFT code and VASP agreed within 0.05 eV on a centre and 1 point on a share nine times in ten, but another choice of orbitals often changes a share by 10 to 60% of itself, and typically moves a centre by 0.1 eV, or by 0.3 for an early metal's d and 0.7 for a metal's p."}, "notes": ["Our DFT code projects the states on free atoms' orbitals, made orthogonal by Löwdin's method, and our own script averages over energy, so counts and shares are approximate.", "A shell's centre is the mean energy of the middle 80% of its filled states, over all its element's atoms, and its marks are the means around their 10% and 90% points. Its count includes its share of the bonds, so a formally empty shell has one too.", "Energies are from the Fermi level, and states are counted down to −12 eV, or −17 for W 5d, In 5s and In 5p. A shell may have gaps between its marks, so its centre is a mean and needn't be a level. Weight in a distant band can pull a mark far out, and the centre too.", "Densities of states are of both spins, and are converged to about 5%, except beside narrow peaks and in dips. Those at the Fermi level are averaged over about 0.1 eV, so beside a steep edge they take in its tail.", "The rest of the states lies in shells that aren't named, such as most elements' outer s, or in no orbital, as between the atoms. Most metals' empty p shells aren't projected on, so their neighbours' counts and shares take in part of that weight.", "These states are calculated without spin–orbit coupling, which would split In 5p, Pt 5d and W 5d."], "caution": "The crystal's structure or ground state is in some doubt; see the notes after the results.", "values": {"filled_shells": {"W 5d": {"electrons_per_atom": 4.7, "centre_eV": -4.21, "lower_mark_eV": -7.0, "upper_mark_eV": -1.0}, "Pt 5d": {"electrons_per_atom": 9.0, "centre_eV": -3.47, "lower_mark_eV": -6.1, "upper_mark_eV": -1.1}, "In 5s": {"electrons_per_atom": 1.2, "centre_eV": -6.49, "lower_mark_eV": -9.3, "upper_mark_eV": -0.8}, "In 5p": {"electrons_per_atom": 2.1, "centre_eV": -4.79, "lower_mark_eV": -7.8, "upper_mark_eV": -1.7}}, "states_at_the_fermi_level_per_eV_per_atom": 0.5, "mean_states_per_eV_per_atom_in_ranges_from_the_fermi_level": {"−1.5 to 0 eV": 0.79, "−0.3 to 0 eV": 0.59, "0 to 0.3 eV": 0.44, "0 to 1.5 eV": 0.52}, "shares_at_the_fermi_level_percent": {"Pt 5d": 77, "W 5d": 14, "In 5p": 3, "In 5s": 2, "the rest": 4}, "states_at_the_fermi_level_per_eV_per_atom_of_its_element": {"W 5d": 1.16, "Pt 5d": 0.51, "In 5s": 0.047, "In 5p": 0.091}}, "structure": {"cell": {"a": 3.997, "c": 15.991}, "sites": [["W", "1a", 0, 0, 0], ["Pt", "1c", 0.5, 0.5, 0], ["Pt", "1d", 0.5, 0.5, 0.5], ["Pt", "2h", 0.5, 0.5, 0.245], ["Pt", "4i", 0, 0.5, 0.1166], ["Pt", "4i", 0, 0.5, 0.3743], ["In", "1b", 0, 0, 0.5], ["In", "2g", 0, 0, 0.2518]], "relaxed_in": "r²SCAN", "starting_structure": "a calculated one from the Alexandria database"}, "ground_state": {"method": "r²SCAN", "program": "our DFT code", "energy_above_hull_meV_per_atom": 0, "magnetic_order": "ferromagnetic", "kind_of_order_is_decided_in_this_method": false}, "notes_on_the_results": {"notes": ["Within 1.5 eV of the Fermi level the density of states, per eV and atom and averaged over about 0.1 eV, is highest (1.26) at the lower end of that range. Within 1.5 eV of the Fermi level it is lowest (0.32) at +0.45 eV.", "The remaining notes are on the crystal's structure and ground state.", "The magnetic order is undecided, since the lowest states are too close to rank with confidence. DFT often gives a metal weak moments that the real one lacks, so this one's may not be real."]}, "run_times": {"this_property": ["Our DFT code, r²SCAN single point with density of states (16 atoms, 243 k-points, 1,445-point k-mesh for the density of states, spin-polarised): 1.8 min on 16 vCPUs (Intel Xeon)."]}}